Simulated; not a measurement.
{"what": "The passage of one P atom through hexagonal bilayer SiO₂ with no defect.", "series": ["Non-metal atoms through hexagonal bilayer SiO₂ with no defect (the atom changes)", "P atoms through openings in hexagonal bilayer SiO₂ (the opening changes)", "P atoms through sheets with no defect (the sheet changes)"], "method": "Plane-wave PAW DFT in VASP 6.6.1, with Gaussian smearing of 0.01 eV, and a correction of the energy for the cell's dipole. Structures, and every value that names no other method, are from r²SCAN+rVV10 on Γ alone, at its own lattice constant. Structures, paths and vibrations are on quicker settings (450 eV, coarser grids and softer datasets), and the values under energies are single points at 500 eV. At each minimum and top the next lower total moment was tried too. So was the next higher, if the free guest and the empty sheet have that much, if moments were opposed, or if the gap for turning a spin was under 1.2 eV. Where a low-lying state had two or more unpaired electrons on separate atoms, one start with those opposed was tried as well. The values of HSE06+D3(BJ), rev-vdW-DF2, RPBE+D3(0) are single points at those structures, from r²SCAN+rVV10's lowest spin state and any of another total within 0.4 eV, and not their own minima or saddles. D3 is added by the library dftd3, with no three-body term. The periodic cell is neutral, with one guest, and the sheet free-standing, with no substrate or field. Spin is collinear, with no spin–orbit coupling. Energies are static, with no zero-point or thermal terms, except where they say so.", "search": "The learned potential PET-MAD-S 1.6 proposed the structures: it dropped the atom on up to ten spots of each face (or of one, where they're alike) and put it at 16 random places in the sheet, all within 3.2 Å of the cell's middle, and relaxed 4 ways through, of which 1 had its minima relaxed in DFT. The minima and tops given here were then relaxed in r²SCAN+rVV10, with every atom free and the cell fixed, by our own optimiser. A hop's images were roughly relaxed across it, each with a spring to its proposed place, and its saddle was then converged with no spring. A saddle's order was tested only in the guest's own vibrations. The atom was also dropped on any of the usual sites that those lacked in r²SCAN+rVV10 itself, and straight over the potential's best landing if that lay within the sheet and no other drop had reached it. The potential disfavours an unbonded atom, so DFT also followed the way straight through the widest channel. The path is the lowest over all those hops, which may be joined through copies by symmetry. Hops that looked far lower than the highest weren't climbed. No path was tried on which the atom stays behind in place of one of the sheet's, or carries one away, so a lower route may exist.", "lab_check": "This kind missed its only measured barrier: r²SCAN+rVV10 gives 4.2 eV for H through flat graphene, four times the 1.0 eV that one lab infers for it (Sun et al., arXiv:1912.09220), perhaps of another process. H's binding to graphene is within 3% of a value inferred from its lifetime on graphite, and Si's bond in graphene's vacancy within 4% of its imaged length. Six of seven observed sites or moments are right. The exception is H on h-BN, which is seen on B in a thin film, and here rests unbonded. Nothing is checked for the chalcogenides, or for a barrier at a defect.", "known_errors": "The search can miss a lower path or minimum. Two random cases that were searched again, harder and from another seed, gave the same within 1 meV, which is too few to say how often. The cell's size is still untested for atoms. The other functionals are at the main one's lattice constant, so part of their spread is strain. In graphene and h-BN, RPBE gains about 0.8 eV for each Å by which the sheet's bonds lengthen in all, which can be most of a low barrier, and rev-vdW-DF2 a third of that. ", "definitions": "A minimum counts if the guest has pulled none of the sheet's atoms from its place, or else only where no other was found. A landing is the lowest such one that an atom dropped from that side relaxed into, which can lie within the sheet, or any lower one on the paths at over 2.6 Å from the middle on that side, if the way from there has the same top. A barrier is the path's top over that landing, so it leaves out the energy to get away again afterwards. The binding energy is the free atom's and the empty sheet's, less that of the deepest minimum that counts, which needn't lie on the path. A height is over the sheet's middle plane, as that lies about the atom.", "empty_sheet": {"cell": "Si28O56", "lattice_constant_A": 5.261, "faces_are_alike": true, "widest_straight_channel_radius_to_the_nuclei_A": 2.61, "cell_moment_muB": 0, "gap_between_the_cells_levels_at_Γ_eV": {"r²SCAN+rVV10": 6.09, "HSE06+D3(BJ)": 7.34}}, "free_atom_moment_muB": {"r²SCAN+rVV10": 3.0, "HSE06+D3(BJ)": 3.0, "rev-vdW-DF2": 3.0, "RPBE+D3(0)": 3.0}, "outcome": "In r²SCAN+rVV10 the top lies 1.3 eV over the free atom, so a landed atom leaves the sheet more easily than it passes, unless leaving has as high a barrier, which wasn't calculated.", "energies": {"barrier_from_above_eV": {"r²SCAN+rVV10": 1.44, "HSE06+D3(BJ)": 1.47, "rev-vdW-DF2": 1.34, "RPBE+D3(0)": 1.73}, "binding_energy_eV": {"r²SCAN+rVV10": 0.13, "HSE06+D3(BJ)": 0.18, "rev-vdW-DF2": 0.15, "RPBE+D3(0)": 0.14}, "top_over_the_free_atom_eV": {"r²SCAN+rVV10": 1.31, "HSE06+D3(BJ)": 1.29, "rev-vdW-DF2": 1.2, "RPBE+D3(0)": 1.59}}, "agreement": {"barrier_from_above": "The 4 functionals span 0.39 eV (27% of r²SCAN+rVV10's value), and agree on the sign.", "binding_energy": "The 4 functionals span 0.050 eV (38% of r²SCAN+rVV10's value), and agree on the sign.", "top_over_the_free_atom": "The 4 functionals span 0.39 eV (30% of r²SCAN+rVV10's value), and agree on the sign."}, "the_guest's_vibrations_per_cm": {"about": "Harmonic, and negative where imaginary. The sheet is held still, so the top's lowest, which is taken as the one along the path, can be real. Those under about 100, or 200 for H, are within the noise.", "at_the_landing_from_above": [-28, 10, 38], "at_the_top": [-135, 239, 241]}, "what_zero_point_energy_would_add_to_the_barrier_eV": 0.02, "rates": {"about": "Passages a second of an atom at the upper landing, by harmonic transition-state theory with no tunnelling: the prefactor times exp(−barrier/kT). The prefactor has only the guest's own vibrations and zero-point energy, with the sheet held still and soft or imaginary modes taken as at least 50 cm⁻¹, so it's rough, by a factor of ten or more. It leaves out getting away on the far side, and the atom's leaving, pairing or etching the sheet by easier ways.", "at_25_C": {"log10_of_the_prefactor_per_s": 10.8, "log10_of_the_rate_per_s": {"r²SCAN+rVV10": -13.6, "HSE06+D3(BJ)": -14.1, "rev-vdW-DF2": -11.9, "RPBE+D3(0)": -18.5}, "spread_in_decades": 6.6}, "at_400_C": {"log10_of_the_prefactor_per_s": 10.8, "log10_of_the_rate_per_s": {"r²SCAN+rVV10": 0.0, "HSE06+D3(BJ)": -0.2, "rev-vdW-DF2": 0.8, "RPBE+D3(0)": -2.1}, "spread_in_decades": 2.9}}, "landing_from_above": {"height_A": 4.73, "nearest_neighbours_A": {"O": [3.65, 3.67, 3.67, 3.7, 3.71, 3.73], "Si": [4.34, 4.35]}, "moment_in_the_guest's_paw_sphere_muB": 1.23, "guest_bader_charge_e": 0.02, "largest_move_of_a_sheet_atom_A": 0.02, "cell_moment_muB": {"r²SCAN+rVV10": 3.0, "HSE06+D3(BJ)": 3.0, "rev-vdW-DF2": 3.0, "RPBE+D3(0)": 3.0}, "gap_between_the_cells_levels_at_Γ_eV": {"r²SCAN+rVV10": 3.28, "HSE06+D3(BJ)": 4.02}}, "top_of_the_path": {"height_A": -2.2, "nearest_neighbours_A": {"O": [2.75, 2.75, 2.75, 2.75, 2.76, 2.76], "Si": [3.12, 3.12, 3.12, 3.12, 3.12, 3.12]}, "moment_in_the_guest's_paw_sphere_muB": 1.2, "guest_bader_charge_e": 0.0, "largest_move_of_a_sheet_atom_A": 0.14, "cell_moment_muB": {"r²SCAN+rVV10": 3.0, "HSE06+D3(BJ)": 3.0, "rev-vdW-DF2": 3.0, "RPBE+D3(0)": 3.0}, "gap_between_the_cells_levels_at_Γ_eV": {"r²SCAN+rVV10": 1.7, "HSE06+D3(BJ)": 2.64}, "energy_of_deforming_the_sheet_alone_eV": 0.29}, "held_in_the_widest_channel": {"about": "In r²SCAN+rVV10 on the quicker settings, with the atom held at the height at which that is narrowest, and all else roughly relaxed on a spring. It needn't be a minimum or a saddle.", "over_the_free_atom_eV": 1.07}, "path": {"about": "From above to below, in r²SCAN+rVV10 on the quicker settings. Energies count from the landing from above, and the images' include the smearing's entropy. Images are only roughly relaxed, on springs, and can lie a few per cent over a saddle. Of two humps in a hop that mirror each other only one was climbed.", "steps": [{"minimum_eV": 0.0, "height_A": 4.73, "nearest_neighbours_A": {"O": [3.65, 3.67, 3.67, 3.7, 3.71, 3.73], "Si": [4.34, 4.35]}}, {"hop": "climbed", "top_eV": 1.45, "images_height_A": [4.73, 4.21, 3.68, 3.15, 2.63, 2.1, 1.58, 1.05, 0.53, 0.0, -0.53, -1.05, -1.58, -2.2, -2.63, -3.15, -3.68, -4.21, -4.73], "images_eV": [0.0, 0.06, 0.29, 0.76, 1.28, 1.44, 1.17, 0.75, 0.38, 0.24, 0.38, 0.75, 1.18, 1.45, 1.28, 0.76, 0.29, 0.06, 0.0], "images_cell_moment_muB": [3.0, 3.0, 3.0, 3.0, 3.0, 3.0, 3.0, 3.0, 3.0, 3.0, 3.0, 3.0, 3.0, 3.0, 3.0, 3.0, 3.0, 3.0, 3.0], "its_dips_relaxed": [{"minimum_eV": 0.23, "height_A": -0.0, "nearest_neighbours_A": {"O": [3.11, 3.11, 3.11, 3.11, 3.11, 3.12], "Si": [3.45, 3.45, 3.45, 3.45, 3.45, 3.45]}}]}, {"minimum_eV": 0.0, "height_A": -4.73, "nearest_neighbours_A": {"O": [3.65, 3.67, 3.67, 3.7, 3.71, 3.73], "Si": [4.34, 4.35]}}], "higher_paths_tops_eV": [1.51]}, "structures": {"about": "Cartesian positions in Å, from r²SCAN+rVV10, of the guest and then of 24 of the sheet's atoms about its way.", "cell": [[13.154, 4.557, 0.0], [-10.523, 9.113, 0.0], [0.0, 0.0, 18.0]], "empty": ["Si 0.00 3.04 1.61", "Si 0.00 3.04 -1.61", "Si 2.63 1.52 1.61", "O 2.63 1.52 0.00", "Si 2.63 1.52 -1.61", "O 1.33 2.30 2.15", "O 1.30 2.26 -2.15", "O 2.61 0.00 2.15", "O 2.65 0.00 -2.15", "O -1.30 2.26 2.15", "O -1.33 2.30 -2.15", "O -2.63 -1.52 0.00", "Si 0.00 -3.04 1.61", "Si 0.00 -3.04 -1.61", "O -1.30 -2.26 2.15", "O -1.33 -2.30 -2.15", "O -2.63 1.52 0.00", "O -2.65 0.00 2.15", "O -2.61 0.00 -2.15", "Si 2.63 -1.52 1.61", "O 2.63 -1.52 0.00", "Si 2.63 -1.52 -1.61", "O 1.33 -2.30 2.15", "O 1.30 -2.26 -2.15"], "landing_from_above": ["P 0.00 0.02 4.73", "Si 0.00 3.04 1.61", "Si 0.00 3.04 -1.61", "Si 2.63 1.52 1.61", "O 2.63 1.52 0.00", "Si 2.63 1.52 -1.61", "O 1.33 2.31 2.15", "O 1.30 2.26 -2.15", "O 2.60 0.00 2.15", "O 2.65 0.00 -2.15", "O -1.30 2.25 2.15", "O -1.33 2.30 -2.15", "O -2.63 -1.52 0.00", "Si 0.00 -3.04 1.61", "Si 0.00 -3.04 -1.61", "O -1.29 -2.24 2.15", "O -1.33 -2.30 -2.15", "O -2.63 1.52 0.00", "O -2.67 0.00 2.15", "O -2.61 0.00 -2.15", "Si 2.63 -1.52 1.61", "O 2.63 -1.52 0.00", "Si 2.63 -1.52 -1.61", "O 1.34 -2.31 2.15", "O 1.30 -2.26 -2.15"], "top_of_the_path": ["P 0.00 0.00 -2.21", "Si 0.00 3.04 1.61", "Si -0.01 3.07 -1.62", "Si 2.63 1.52 1.61", "O 2.63 1.53 -0.01", "Si 2.65 1.55 -1.62", "O 1.33 2.31 2.14", "O 1.37 2.39 -2.15", "O 2.59 0.00 2.14", "O 2.76 0.01 -2.15", "O -1.30 2.24 2.14", "O -1.39 2.38 -2.15", "O -2.63 -1.53 -0.01", "Si 0.00 -3.04 1.61", "Si 0.01 -3.07 -1.62", "O -1.29 -2.25 2.14", "O -1.37 -2.39 -2.15", "O -2.64 1.51 -0.01", "O -2.67 0.00 2.14", "O -2.75 -0.01 -2.15", "Si 2.63 -1.51 1.61", "O 2.64 -1.51 -0.01", "Si 2.66 -1.52 -1.62", "O 1.34 -2.31 2.14", "O 1.39 -2.38 -2.15"]}, "run_times": ["r²SCAN+rVV10 relaxations of the perfect sheet's unit in VASP, at eight lattice constants (12 atoms): 2,775 s on 8 vCPUs (AMD EPYC).", "r²SCAN+rVV10 relaxation in VASP, with any trials of other spin states, 15 runs (84 to 85 atoms): 264 to 13,042 s each on 16 vCPUs (AMD EPYC, Intel Xeon).", "a search for resting places and paths, by the learned potential PET-MAD-S 1.6 (85 atoms): 1,165 s on 8 vCPUs (AMD EPYC).", "r²SCAN+rVV10 relaxation of one image across its path, in VASP, 101 runs (85 atoms): 820 to 8,404 s each on 16 vCPUs (AMD EPYC, Intel Xeon).", "r²SCAN+rVV10 search for a saddle in VASP, with the guest's vibrations and any trials of other spin states there, 10 runs (85 atoms): 4,741 to 10,598 s each on 16 vCPUs (AMD EPYC, Intel Xeon).", "r²SCAN+rVV10 search for the lowest crossing of two spin states, in VASP, 6 runs (85 atoms): 7,086 to 13,347 s each on 16 vCPUs (AMD EPYC, Intel Xeon).", "r²SCAN+rVV10 search for a saddle in VASP, which didn't settle, 2 runs (85 atoms): 2,107 to 7,720 s each on 16 vCPUs (AMD EPYC, Intel Xeon).", "single points in VASP, with any trials of other spin states, by r²SCAN+rVV10, rev-vdW-DF2, RPBE+D3(0), 3 runs (84 to 85 atoms): 644 to 2,606 s each on 16 vCPUs (AMD EPYC, Intel Xeon).", "single points in VASP, with any trials of other spin states, by r²SCAN+rVV10, HSE06+D3(BJ), 3 runs (84 to 85 atoms): 429 to 2,218 s each on 32 vCPUs (AMD EPYC, Intel Xeon).", "single points in VASP, with any trials of other spin states, by r²SCAN+rVV10 (84 atoms): 423 s on 16 vCPUs (AMD EPYC).", "the guest's vibrations by finite differences, in r²SCAN+rVV10, in VASP (85 atoms): 1,318 s on 16 vCPUs (AMD EPYC).", "single points in VASP, with any trials of other spin states, by r²SCAN+rVV10, rev-vdW-DF2, RPBE+D3(0) (1 atoms): 483 s on 8 vCPUs (AMD EPYC).", "single points in VASP, with any trials of other spin states, by r²SCAN+rVV10, HSE06+D3(BJ) (1 atoms): 312 s on 8 vCPUs (AMD EPYC).", "single points in VASP, with any trials of other spin states, by r²SCAN+rVV10 (1 atoms): 112 s on 8 vCPUs (AMD EPYC)."]}